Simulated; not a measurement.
{"formula": "TaFe2", "space_group": "P6_3/mmc", "property": "relaxed structure and ground state", "method": {"name": "LDA", "program": "dft", "in_general": "The crystal is relaxed with density functional theory in a plane-wave PAW code, using LDA, the local density approximation, with spin. DFT starts from a learned potential's guess (PET-MAD or PET-OMat) where that lies near the starting structure, and from the starting structure too where the guess goes far. A few collinear magnetic orders are tried wherever a moment survives, and the relaxation keeps the starting symmetry unless such an order lowers it. All this is at 0 K, for perfectly ordered crystals, without zero-point energy, spin–orbit coupling, a Hubbard U or long-range dispersion forces.", "caveats": ["Its PAW files were made for PBE, and in tests two programs' LDA formation energies typically differed by 0.01 eV per atom, and by 0.02 in oxides."]}, "structure": {"cell": {"a": 4.66, "c": 7.635}, "sites": [["Ta", "4f", "1/3", "2/3", 0.0657], ["Fe", "2a", 0, 0, 0], ["Fe", "6h", 0.8292, 0.6584, 0.25]], "relaxed_in": "LDA", "starting_structure": "a calculated one from the Materials Project", "before_relaxation": {"space_group": "P6_3/mmc", "cell": {"a": 4.865, "c": 7.906}, "sites": [["Ta", "4f", "1/3", "2/3", 0.0577], ["Fe", "2a", 0, 0, 0], ["Fe", "6h", 0.8307, 0.6614, 0.25]]}}, "values": {"volume_Å3_per_atom": 11.97, "density_g_per_cm3": 13.54, "formation_energy_eV_per_atom": -0.241, "band_gap_eV": 0.0, "magnetic_order": "ferrimagnetic", "net_spin_moment_μB_per_formula_unit": 0.27, "largest_atomic_spin_moment_μB": 0.31}, "notes_on_the_results": {"notes": ["Relaxed TaFe₂: space group P6_3/mmc, 12 atoms in the primitive cell, 11.97 Å³ per atom, 13.54 g/cm³", "Neighbours: Ta has 12 Fe (6 at 2.72 and 6 at 2.74 Å) and 4 Ta (1 at 2.81 and 3 at 2.87 Å). Fe1 has 6 Fe at 2.35 Å and 6 Ta at 2.74 Å [icosahedron]. Fe2 has 6 Fe (2 at 2.27, 2 at 2.35 and 2 at 2.39 Å) and 6 Ta (4 at 2.72 and 2 at 2.74 Å) [icosahedron].", "Formation energy: −0.241 eV per atom, from bcc Ta (space group Im-3m) and hcp Fe (space group P6_3/mmc; LDA puts this form 160 meV per atom lower than bcc Fe).", "Magnetism: ferrimagnetic, with a net moment of 0.27 μB per formula unit (μ₀M = 0.089 T). Spins are parallel out to 2.27 Å, and opposed in all of the Fe1–Fe2 pairs at 2.35 Å and in none of the Fe2–Fe2 pairs at 2.39 Å. The moments within atomic spheres, whose radii are about 0.4 of each atom's shortest bond and so grow with it, are Ta −0.04, Fe1 −0.26, Fe2 0.31 μB. DFT often gives a metal weak moments that the real one lacks, so these may not be real.", "This is the lowest state found from 31 collinear starts. On the structure relaxed from parallel spins, rougher runs with fewer k-points give the states these energies in meV per Fe, by the share of pairs that are opposed: this order (all of Fe1–Fe2 at 2.35 Å and none of Fe2–Fe2 at 4.04 Å), 0; all of Fe2–Fe2 at 4.04 Å (0.2 μB on only half of the Fe), +1.9; no moments, +2.0. Some spins of a parallel start turned over by themselves, so there is no relaxed parallel state to compare with.", "Band gap (LDA): none, so it is a metal. The density of states at the Fermi level, averaged over about 0.1 eV, is 0.97 per eV per atom. Its spin polarisation is 19%, in favour of the minority spin."]}, "run_times": {"this_calculation": ["LDA single point, 13 runs (12 atoms, spin-polarised): from 9 s (75 k-points) to 5.4 min (320 k-points, light settings) on 4 vCPUs (AMD EPYC), summing to 30 min.", "LDA single point, 21 runs (spin-polarised, light settings): from 18 s (24 atoms, 160 k-points) to 2.9 min (12 atoms, 320 k-points) on 16 vCPUs, summing to 30 min.", "LDA single point (12 atoms, 320 k-points, spin-polarised, light settings): 2.1 min on 32 vCPUs (AMD EPYC).", "LDA relaxation, 7 runs: from 7 s (12 atoms, 320 k-points, spin-polarised, 6 steps) to 1.7 min (24 atoms, 378 k-points, spin-polarised, 5 steps) on 16 vCPUs, summing to 2.6 min.", "LDA single point, 13 runs (12 atoms): from 6 s (320 k-points, light settings) to 48 s (847 k-points, spin-polarised) on 4 vCPUs (AMD EPYC), summing to 4.1 min.", "LDA single point (24 atoms, 378 k-points, spin-polarised): 18 s on 16 vCPUs (AMD EPYC).", "LDA single point with band energies (12 atoms, 756 k-points, bands at 138 k-points, spin-polarised): 11 s on 16 vCPUs (AMD EPYC).", "Together these used 12 vCPU-hours."]}}